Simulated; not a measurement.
{"formula": "Ga2S3", "space_group": "Cc", "property": "the optical frequencies, with the atoms that move in each", "method": {"name": "lattice dynamics at Γ, starting from the crystal as relaxed in r²SCAN+D3", "program": "our DFT code", "run_in": "r²SCAN+D3", "as_run": ["Our DFT code calculated the vibrations at Γ by perturbation theory in r²SCAN+D3, for the relaxed crystal."], "in_general": "The harmonic frequencies at the zone centre of the primitive cell are calculated in the ground state's own method and magnetic order, for a metal or an insulator. They leave out the longitudinal shift, anharmonicity and the rest of the zone, so they can't show that a crystal is stable. Against 15 or more crystals' measurements, r²SCAN's and HSE06's highest frequency was typically 2 or 3% off, more if soft. Our DFT code gives the force constants, or VASP the forces on displaced atoms, from which our own scripts take them. The scripts impose the crystal's symmetry and the acoustic sum rule, and find the modes."}, "notes": ["Our DFT code calculated the vibrations at Γ by perturbation theory in r²SCAN+D3, for the relaxed crystal."], "structure": {"cell": {"a": 11.129, "b": 6.398, "c": 7.022, "beta": 121.06}, "sites": [["Ga", "4a", 0, 0.0675, 0], ["Ga", "4a", 0.1588, 0.4026, 0.4908], ["S", "4a", 0.0273, 0.4156, 0.1075], ["S", "4a", 0.2047, 0.0864, 0.6333], ["S", "4a", 0.3627, 0.4081, 0.1158]], "relaxed_in": "r²SCAN+D3", "starting_structure": "a measured one from the Crystallography Open Database"}, "values": {"lowest_optical_vibration_at_Γ_in_cm⁻¹": 74, "highest_vibration_at_Γ_without_the_longitudinal_shift_in_cm⁻¹": 408}, "notes_on_the_results": {"notes": ["Optical vibrations at Γ in cm⁻¹, each with the element that has the largest share of its kinetic energy: 74 (59% Ga), 83 (65% Ga), 90 (71% S), 101 (73% Ga), 116 (76% Ga), 118 (62% S), 143 (57% Ga), 147 (67% Ga), 150 (52% Ga), 159 (65% Ga), 177 (55% S), 235 (87% S), 270 (56% Ga), 281 (54% S), 290 (55% S), 308 (72% S), 324 (80% S), 331 (85% S), 332 (79% S), 335 (80% S), 352 (88% S), 353 (95% S), 353 (96% S), 390 (69% S), 390 (66% S), 408 (79% S), 408 (79% S). In a polar crystal these are the transverse frequencies.", "Each element's frequency in cm⁻¹, if one of its atoms moved in every primitive cell, all in step, with the other atoms held, as a root mean square over sites and directions: Ga 210 and S 287. The root mean square of all the frequencies at Γ, with the three acoustic ones as zero, is 259 cm⁻¹."]}, "run_times": {"this_calculation": ["Our DFT code, r²SCAN+D3 DFPT Γ-point phonons with their ground state (10 atoms, 72 k-points): 30 s on 16 vCPUs (AMD EPYC)."]}}